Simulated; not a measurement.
{"formula": "Pd5ZnSe", "space_group": "P4/mmm", "property": "Seebeck coefficient against doping and temperature", "of": {"carriers": "holes"}, "method": {"name": "Boltzmann equation at a constant relaxation time, on r²SCAN's bands with spin–orbit coupling", "program": "The DFT code and BoltzTraP2 26.3.1", "known_error": "In our tests on six undoped semimetals at 300 K, it had the wrong sign in four, and missed the measured coefficients by 9 to 177 μV/K. In later tests with the DFT code on ScAs and WSi₂, whose bands overlap by over 1 eV, it had the right signs, and missed their small coefficients by up to 7 μV/K. Our only test on a doped crystal whose bands overlap by over 0.1 eV in r²SCAN was Cu₃SbSe₄, which is really a semiconductor, and there it missed measured coefficients by up to 340 μV/K."}, "notes": ["Each mass is that of one parabolic band with as many holes and the same conductivity or Seebeck coefficient. Those are of the holes alone, and count the undoped crystal's own among them.", "The values without an axis are for grains of all orientations side by side.", "While one sign of carrier conducts, the coefficient depends on how the relaxation time changes with energy, and not on its length. The second set of values has scattering in proportion to the density of states, which in doped crystals missed measurements by more, nearly always falling short, and sometimes had the wrong sign. Among undoped semimetals it had the measured sign in CoSi, NbP, NbAs, TaAs and ScAs, but on r²SCAN's bands not in Fe₂VAl.", "Doping only moves the Fermi level in the static crystal's bands, which is crude at 10²¹ per cm³. Phonon drag and polarons are left out, and whether the crystal can be so doped or so heated isn't calculated."], "caution": "Some of these results are doubtful; see the notes after them.", "structure": {"cell": {"a": 3.955, "c": 6.997}, "sites": [["Pd", "1a", 0, 0, 0], ["Pd", "4i", 0, 0.5, 0.2708], ["Zn", "1c", 0.5, 0.5, 0], ["Se", "1b", 0, 0, 0.5]], "relaxed_in": "r²SCAN", "starting_structure": "a calculated one from the Materials Project"}, "values": {"net_doping_per_cm3": [1e+18, 1e+19, 1e+20, 1e+21], "seebeck_coefficient_microvolt_per_K": {"300 K": [14, 14, 14, 12], "600 K": [27, 27, 27, 25], "900 K": [36, 36, 36, 35]}, "seebeck_coefficient_with_scattering_by_density_of_states_microvolt_per_K": {"300 K": [26, 25, 24, 12], "600 K": [34, 34, 33, 21], "900 K": [33, 33, 32, 22]}, "seebeck_coefficient_by_axis_microvolt_per_K": {"a": {"300 K": [12, 12, 12, 14], "600 K": [22, 22, 23, 26], "900 K": [29, 29, 30, 35]}, "c": {"300 K": [16, 16, 16, 10], "600 K": [33, 33, 32, 23], "900 K": [44, 44, 43, 36]}}, "conductivity_over_relaxation_time_1e18_per_ohm_m_s": {"300 K": [170, 170, 170, 190], "600 K": [170, 170, 170, 190], "900 K": [170, 170, 180, 190]}, "conductivity_over_relaxation_time_by_axis_1e18_per_ohm_m_s": {"a": {"300 K": [130, 130, 130, 140], "600 K": [130, 130, 130, 150], "900 K": [140, 140, 140, 150]}, "c": {"300 K": [250, 260, 260, 290], "600 K": [250, 250, 250, 280], "900 K": [240, 240, 250, 270]}}, "undoped_seebeck_coefficient_microvolt_per_K": {"300 K": 14, "600 K": 27, "900 K": 36}, "undoped_seebeck_coefficient_with_scattering_by_density_of_states_microvolt_per_K": {"300 K": 26, "600 K": 34, "900 K": 33}, "undoped_seebeck_coefficient_by_axis_microvolt_per_K": {"a": {"300 K": 12, "600 K": 22, "900 K": 29}, "c": {"300 K": 16, "600 K": 33, "900 K": 44}}, "undoped_conductivity_over_relaxation_time_1e18_per_ohm_m_s": {"300 K": 170, "600 K": 170, "900 K": 170}, "undoped_conductivity_over_relaxation_time_by_axis_1e18_per_ohm_m_s": {"a": {"300 K": 130, "600 K": 130, "900 K": 140}, "c": {"300 K": 250, "600 K": 250, "900 K": 240}}, "undoped_carriers_of_each_sign_per_cm3": {"300 K": 1.3e+21, "600 K": 1.4e+21, "900 K": 1.6e+21}, "fermi_level_below_the_valence_band_top_eV": {"300 K": [0.28, 0.28, 0.29, 0.35], "600 K": [0.29, 0.29, 0.29, 0.35], "900 K": [0.29, 0.29, 0.29, 0.35]}, "conductivity_mass_in_electron_masses": {"300 K": [0.28, 0.28, 0.28, 0.34], "600 K": [0.31, 0.31, 0.31, 0.36], "900 K": [0.35, 0.35, 0.35, 0.4]}, "seebeck_mass_in_electron_masses": {"300 K": [1.0, 1.0, 1.0, 0.95], "600 K": [1.1, 1.1, 1.1, 1.1], "900 K": [1.2, 1.2, 1.2, 1.2]}, "highest_power_factor_over_relaxation_time_1e10_W_per_m_K2_s": {"300 K": 3.5, "600 K": 13, "900 K": 24}, "doping_at_that_power_factor_per_cm3": {"300 K": 1e+17, "600 K": 1e+17, "900 K": 1e+21}, "seebeck_coefficient_at_that_power_factor_microvolt_per_K": {"300 K": 14, "600 K": 27, "900 K": 35}, "overlap_of_these_bands_eV": 0.71}, "ground_state": {"method": "r²SCAN", "program": "dft", "energy_above_hull_meV_per_atom": 0, "magnetic_order": "none"}, "notes_on_the_results": {"notes": ["The undoped crystal's own electrons and holes change the coefficient by 10 μV/K or more up to 10²¹ per cm³ at 300 K, up to 10²¹ at 600 K and up to 10²¹ at 900 K, and the second set's often at heavier doping and lower temperature too. Those values hang on the overlap, and on giving electrons and holes the same relaxation time. r²SCAN can close a real gap. HSE06 gives these bands no gap.", "The bands have an overlap of 0.71 eV, against an overlap of 0.81 eV without spin–orbit coupling. A narrow gap or an overlap can change much with the method, and these results with it.", "Within 0.3 eV of their top, the valence bands have maxima at a point near k = (0.02, 0, 0.23) (2 valleys), at a point near k = (0.23, 0.23, 0.5) (4 valleys, 0.10 eV lower), at a point near k = (0.45, 0.45, 0.48) (4 valleys, 0.14 eV lower) and at a point near k = (0.19, 0.18, 0.5) (4 valleys, 0.30 eV lower). Here k is in the reciprocal axes of the conventional cell. Valleys with a barrier of under 15 meV between them count as one.", "BoltzTraP2 interpolated the bands from 800 k-points that symmetry leaves distinct, and misses further points in and around the overlap by about 4 meV.", "If the real crystal has a gap, even HSE06 may leave it too narrow or closed, since the structure was relaxed without one, which can move the bonds that set it.", "The undoped values hang on the overlap, and the coefficient above all on the assumption that electrons and holes have the same relaxation time.", "The highest power factor is sought among the dopings of 10¹⁷ to 10²¹ per cm³ that give the coefficient the carriers' own sign, and leave the Fermi level within 0.5 eV of the overlap. At 300, 600 and 900 K it is still rising at one of those limits. At 300, 600 and 900 K its coefficient is under 100 μV/K in size, so the carriers' own conduction of heat would leave a poor thermoelectric."]}, "run_times": {"this_property": ["r²SCAN+SOC single point with band energies, 4 runs (7 atoms, 486 k-points): from 21 s (bands at 50 k-points) to 34 s (bands at 257 k-points) on 16 vCPUs (AMD EPYC), summing to 1.9 min.", "BoltzTraP2, band interpolation and Boltzmann transport (7 atoms, 13 bands, 800 irreducible k-points): 38 s on 4 vCPUs (AMD EPYC).", "BoltzTraP2, band interpolation and search for valleys (7 atoms, 13 bands, 800 irreducible k-points): 30 s on 4 vCPUs (AMD EPYC).", "Together these used 34 vCPU-minutes."]}}